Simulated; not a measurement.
{"material": "amorphous Be₀.₉Ba₀.₁O₁ on 4H-SiC", "family": "amorphous insulators on GaN and silicon carbide", "design": {"channel": "4H-SiC", "host": "Be", "guest": "Ba", "share": 0.1, "nitrogen": 0}, "what": "one periodic stack of amorphous Be₀.₉Ba₀.₁O₁ and 4H-SiC(0001), with two interfaces", "formula": "Ba7Be59C120H24O78Si120", "method": "Quenched from the melt with the learned potential PET-MAD, and partly relaxed in r²SCAN with the channel's inner planes held. The barriers use this stack's line-up, HSE06 edges for the channel, and dielectric-dependent PBE0 edges for the vibrating glass. The channel is two mirrored halves, whose backs are capped with hydrogen and face each other across a gap.", "check_against_measurements": {"summary": "Barriers for holes were compared with 18 photoemission values from three groups, mostly of simple oxides on GaN. A change of insulator within one group's values was 0.63 eV off, against 1.03 eV for predicting no change, but among the metal oxides alone it was hardly better than predicting no change. Barriers for electrons failed the same check (1.6 eV off, no better than no change), and oxynitrides, the interface's own dipole and the other properties are unchecked.", "properties": {"barrier for holes": {"bar": "missed, with an error in a change of 0.63 eV, where 0.5 was allowed and predicting no change gives 1.03", "least_change_taken_as_resolved": "0.65 eV"}}, "failed": {"barrier for electrons": "an error in a change of 1.63 eV, against a bar of 0.50 and 1.60 for predicting no change"}}, "known_limit": "Against 12 measured cases on GaN and SiC, ten of this method's conduction edges were within about 0.8 eV, as often high as low. MgO's was about 3 eV too low, and that of an oxide of Al and Ti 1.5 eV too high. So a change in the barrier for electrons between insulators was no better than predicting none.", "caveats": ["By our own rule, a cell is partly crystallised if its cations' strongest Bragg peak is over half a perfect crystal's. Glassy ones have 0.15 to 0.4 of it, and some lie between.", "The hybrid's gaps of these glasses can miss those of real films by about 2 eV either way. Silica's is 9.9 eV against a measured 8.9 (Afanas'ev and Stesmans, 2000), and MgO's barriers on GaN are 2.3 eV for holes and 0.1 for electrons, against a measured 1.2 and 2.8 (Supardan and colleagues, 2019)."], "quench_ps": 14.7, "partly_crystallised": false, "strongest_bragg_peak_of_the_cations": 0.148, "barriers_ev": {"electrons": 1.181, "holes": 3.112}, "r2scan_gap_at_one_k_point_ev": 2.749, "largest_force_left_ev_angstrom": 0.113, "structure_from_learned_potential": {"lattice_angstrom": [[9.228, 5.328, 0.0], [-9.228, 5.328, 0.0], [0.0, 0.0, 45.032]], "sites_fractional": [["Si", 0.0054, 0.5091, 0.6105], ["Si", 0.1662, 0.8388, 0.608], ["Si", 0.0008, 0.0098, 0.6091], ["Si", 0.1737, 0.3407, 0.609], ["Si", 0.3318, 0.6738, 0.6072], ["Si", 0.3355, 0.1752, 0.609], ["Si", 0.5001, 0.5063, 0.6081], ["Si", 0.6628, 0.8381, 0.6069], ["Si", 0.4994, 0.0056, 0.6074], ["Si", 0.6694, 0.3409, 0.6091], ["Si", 0.8283, 0.674, 0.6095], ["Si", 0.8303, 0.1732, 0.6093], ["C", 0.1661, 0.6721, 0.5937], ["C", 0.333, 0.0071, 0.5951], ["C", 0.1689, 0.1727, 0.5945], ["C", 0.3349, 0.5073, 0.5943], ["C", 0.4984, 0.8388, 0.5933], ["C", 0.502, 0.3401, 0.5949], ["C", 0.6641, 0.6718, 0.5938], ["C", 0.8314, 0.0058, 0.5952], ["C", 0.6658, 0.1724, 0.5942], ["C", 0.8367, 0.5084, 0.5961], ["C", 0.9983, 0.8393, 0.5957], ["C", 0.0024, 0.3386, 0.5965], ["Si", 0.166, 0.667, 0.5524], ["Si", 0.3332, 0.0014, 0.5528], ["Si", 0.1671, 0.1676, 0.5528], ["Si", 0.3335, 0.501, 0.5525], ["Si", 0.4996, 0.834, 0.552], ["Si", 0.5004, 0.3344, 0.5528], ["Si", 0.666, 0.6671, 0.5523], ["Si", 0.833, 0.0012, 0.5529], ["Si", 0.6666, 0.1676, 0.5526], ["Si", 0.8343, 0.5017, 0.5535], ["Si", 0.9994, 0.834, 0.5532], ["Si", 0.0005, 0.3343, 0.5535], ["C", 0.1667, 0.5, 0.5388], ["C", 0.3333, 0.8333, 0.5388], ["C", 0.1667, 1.0, 0.5388], ["C", 0.3333, 0.3333, 0.5388], ["C", 0.5, 0.6667, 0.5388], ["C", 0.5, 0.1667, 0.5388], ["C", 0.6667, 0.5, 0.5388], ["C", 0.8333, 0.8333, 0.5388], ["C", 0.6667, 1.0, 0.5388], ["C", 0.8333, 0.3333, 0.5388], ["C", 0.0, 0.6667, 0.5388], ["C", 0.0, 0.1667, 0.5388], ["Si", 0.1667, 0.5, 0.4967], ["Si", 0.3333, 0.8333, 0.4967], ["Si", 0.1667, 1.0, 0.4967], ["Si", 0.3333, 0.3333, 0.4967], ["Si", 0.5, 0.6667, 0.4967], ["Si", 0.5, 0.1667, 0.4967], ["Si", 0.6667, 0.5, 0.4967], ["Si", 0.8333, 0.8333, 0.4967], ["Si", 0.6667, 1.0, 0.4967], ["Si", 0.8333, 0.3333, 0.4967], ["Si", 0.0, 0.6667, 0.4967], ["Si", 0.0, 0.1667, 0.4967], ["C", 0.1667, 0.6667, 0.4827], ["C", 0.3333, 0.0, 0.4827], ["C", 0.1667, 0.1667, 0.4827], ["C", 0.3333, 0.5, 0.4827], ["C", 0.5, 0.8333, 0.4827], ["C", 0.5, 0.3333, 0.4827], ["C", 0.6667, 0.6667, 0.4827], ["C", 0.8333, 0.0, 0.4827], ["C", 0.6667, 0.1667, 0.4827], ["C", 0.8333, 0.5, 0.4827], ["C", 0.0, 0.8333, 0.4827], ["C", 0.0, 0.3333, 0.4827], ["Si", 0.1667, 0.6667, 0.4408], ["Si", 0.3333, 0.0, 0.4408], ["Si", 0.1667, 0.1667, 0.4408], ["Si", 0.3333, 0.5, 0.4408], ["Si", 0.5, 0.8333, 0.4408], ["Si", 0.5, 0.3333, 0.4408], ["Si", 0.6667, 0.6667, 0.4408], ["Si", 0.8333, 0.0, 0.4408], ["Si", 0.6667, 0.1667, 0.4408], ["Si", 0.8333, 0.5, 0.4408], ["Si", 0.0, 0.8333, 0.4408], ["Si", 0.0, 0.3333, 0.4408], ["C", 1.0, 0.5, 0.427], ["C", 0.1667, 0.8333, 0.427], ["C", 0.0, 0.0, 0.427], ["C", 0.1667, 0.3333, 0.427], ["C", 0.3333, 0.6667, 0.427], ["C", 0.3333, 0.1667, 0.427], ["C", 0.5, 0.5, 0.427], ["C", 0.6667, 0.8333, 0.427], ["C", 0.5, 1.0, 0.427], ["C", 0.6667, 0.3333, 0.427], ["C", 0.8333, 0.6667, 0.427], ["C", 0.8333, 0.1667, 0.427], ["Si", 1.0, 0.5, 0.3849], ["Si", 0.1667, 0.8333, 0.3849], ["Si", 0.0, 0.0, 0.3849], ["Si", 0.1667, 0.3333, 0.3849], ["Si", 0.3333, 0.6667, 0.3849], ["Si", 0.3333, 0.1667, 0.3849], ["Si", 0.5, 0.5, 0.3849], ["Si", 0.6667, 0.8333, 0.3849], ["Si", 0.5, 1.0, 0.3849], ["Si", 0.6667, 0.3333, 0.3849], ["Si", 0.8333, 0.6667, 0.3849], ["Si", 0.8333, 0.1667, 0.3849], ["C", 0.1667, 0.6667, 0.3709], ["C", 0.3333, 0.0, 0.3709], ["C", 0.1667, 0.1667, 0.3709], ["C", 0.3333, 0.5, 0.3709], ["C", 0.5, 0.8333, 0.3709], ["C", 0.5, 0.3333, 0.3709], ["C", 0.6667, 0.6667, 0.3709], ["C", 0.8333, 0.0, 0.3709], ["C", 0.6667, 0.1667, 0.3709], ["C", 0.8333, 0.5, 0.3709], ["C", 0.0, 0.8333, 0.3709], ["C", 0.0, 0.3333, 0.3709], ["H", 0.1667, 0.6667, 0.3471], ["H", 0.3333, 0.0, 0.3471], ["H", 0.1667, 0.1667, 0.3471], ["H", 0.3333, 0.5, 0.3471], ["H", 0.5, 0.8333, 0.3471], ["H", 0.5, 0.3333, 0.3471], ["H", 0.6667, 0.6667, 0.3471], ["H", 0.8333, 0.0, 0.3471], ["H", 0.6667, 0.1667, 0.3471], ["H", 0.8333, 0.5, 0.3471], ["H", 0.0, 0.8333, 0.3471], ["H", 0.0, 0.3333, 0.3471], ["Si", 0.9974, 0.4977, 0.0006], ["Si", 0.1688, 0.8322, 0.9999], ["Si", 0.998, 0.9947, 0.9988], ["Si", 0.1572, 0.3267, 0.9987], ["Si", 0.335, 0.6595, 0.997], ["Si", 0.3332, 0.1678, 0.0003], ["Si", 0.5033, 0.4945, 0.0025], ["Si", 0.6673, 0.8255, 0.9982], ["Si", 0.4965, 0.9971, 0.0013], ["Si", 0.664, 0.3268, 0.0014], ["Si", 0.833, 0.6641, 0.9996], ["Si", 0.8243, 0.1627, 0.998], ["C", 0.1689, 0.6634, 0.0129], ["C", 0.3322, 0.0004, 0.0146], ["C", 0.1632, 0.1632, 0.0127], ["C", 0.3305, 0.4927, 0.0126], ["C", 0.4998, 0.8284, 0.0122], ["C", 0.4995, 0.3287, 0.0158], ["C", 0.6672, 0.6644, 0.015], ["C", 0.8306, 0.997, 0.0119], ["C", 0.6633, 0.1619, 0.0149], ["C", 0.8304, 0.4971, 0.0137], ["C", 0.0, 0.8302, 0.0137], ["C", 0.9937, 0.328, 0.0138], ["Si", 0.1677, 0.6662, 0.0552], ["Si", 0.3331, 0.0004, 0.0561], ["Si", 0.1658, 0.166, 0.0554], ["Si", 0.332, 0.4988, 0.0553], ["Si", 0.5, 0.832, 0.0551], ["Si", 0.5, 0.3323, 0.0568], ["Si", 0.6672, 0.667, 0.0562], ["Si", 0.8326, 0.9995, 0.0549], ["Si", 0.6665, 0.166, 0.0563], ["Si", 0.8328, 0.4999, 0.0558], ["Si", 1.0, 0.8329, 0.0556], ["Si", 0.9987, 0.332, 0.0556], ["C", 0.1667, 0.5, 0.0698], ["C", 0.3333, 0.8333, 0.0698], ["C", 0.1667, 1.0, 0.0698], ["C", 0.3333, 0.3333, 0.0698], ["C", 0.5, 0.6667, 0.0698], ["C", 0.5, 0.1667, 0.0698], ["C", 0.6667, 0.5, 0.0698], ["C", 0.8333, 0.8333, 0.0698], ["C", 0.6667, 1.0, 0.0698], ["C", 0.8333, 0.3333, 0.0698], ["C", 0.0, 0.6667, 0.0698], ["C", 0.0, 0.1667, 0.0698], ["Si", 0.1667, 0.5, 0.1118], ["Si", 0.3333, 0.8333, 0.1118], ["Si", 0.1667, 1.0, 0.1118], ["Si", 0.3333, 0.3333, 0.1118], ["Si", 0.5, 0.6667, 0.1118], ["Si", 0.5, 0.1667, 0.1118], ["Si", 0.6667, 0.5, 0.1118], ["Si", 0.8333, 0.8333, 0.1118], ["Si", 0.6667, 1.0, 0.1118], ["Si", 0.8333, 0.3333, 0.1118], ["Si", 0.0, 0.6667, 0.1118], ["Si", 0.0, 0.1667, 0.1118], ["C", 0.1667, 0.6667, 0.1258], ["C", 0.3333, 0.0, 0.1258], ["C", 0.1667, 0.1667, 0.1258], ["C", 0.3333, 0.5, 0.1258], ["C", 0.5, 0.8333, 0.1258], ["C", 0.5, 0.3333, 0.1258], ["C", 0.6667, 0.6667, 0.1258], ["C", 0.8333, 0.0, 0.1258], ["C", 0.6667, 0.1667, 0.1258], ["C", 0.8333, 0.5, 0.1258], ["C", 0.0, 0.8333, 0.1258], ["C", 0.0, 0.3333, 0.1258], ["Si", 0.1667, 0.6667, 0.1678], ["Si", 0.3333, 0.0, 0.1678], ["Si", 0.1667, 0.1667, 0.1678], ["Si", 0.3333, 0.5, 0.1678], ["Si", 0.5, 0.8333, 0.1678], ["Si", 0.5, 0.3333, 0.1678], ["Si", 0.6667, 0.6667, 0.1678], ["Si", 0.8333, 0.0, 0.1678], ["Si", 0.6667, 0.1667, 0.1678], ["Si", 0.8333, 0.5, 0.1678], ["Si", 0.0, 0.8333, 0.1678], ["Si", 0.0, 0.3333, 0.1678], ["C", 1.0, 0.5, 0.1816], ["C", 0.1667, 0.8333, 0.1816], ["C", 0.0, 0.0, 0.1816], ["C", 0.1667, 0.3333, 0.1816], ["C", 0.3333, 0.6667, 0.1816], ["C", 0.3333, 0.1667, 0.1816], ["C", 0.5, 0.5, 0.1816], ["C", 0.6667, 0.8333, 0.1816], ["C", 0.5, 1.0, 0.1816], ["C", 0.6667, 0.3333, 0.1816], ["C", 0.8333, 0.6667, 0.1816], ["C", 0.8333, 0.1667, 0.1816], ["Si", 1.0, 0.5, 0.2237], ["Si", 0.1667, 0.8333, 0.2237], ["Si", 0.0, 0.0, 0.2237], ["Si", 0.1667, 0.3333, 0.2237], ["Si", 0.3333, 0.6667, 0.2237], ["Si", 0.3333, 0.1667, 0.2237], ["Si", 0.5, 0.5, 0.2237], ["Si", 0.6667, 0.8333, 0.2237], ["Si", 0.5, 1.0, 0.2237], ["Si", 0.6667, 0.3333, 0.2237], ["Si", 0.8333, 0.6667, 0.2237], ["Si", 0.8333, 0.1667, 0.2237], ["C", 0.1667, 0.6667, 0.2377], ["C", 0.3333, 0.0, 0.2377], ["C", 0.1667, 0.1667, 0.2377], ["C", 0.3333, 0.5, 0.2377], ["C", 0.5, 0.8333, 0.2377], ["C", 0.5, 0.3333, 0.2377], ["C", 0.6667, 0.6667, 0.2377], ["C", 0.8333, 0.0, 0.2377], ["C", 0.6667, 0.1667, 0.2377], ["C", 0.8333, 0.5, 0.2377], ["C", 0.0, 0.8333, 0.2377], ["C", 0.0, 0.3333, 0.2377], ["H", 0.1667, 0.6667, 0.2614], ["H", 0.3333, 0.0, 0.2614], ["H", 0.1667, 0.1667, 0.2614], ["H", 0.3333, 0.5, 0.2614], ["H", 0.5, 0.8333, 0.2614], ["H", 0.5, 0.3333, 0.2614], ["H", 0.6667, 0.6667, 0.2614], ["H", 0.8333, 0.0, 0.2614], ["H", 0.6667, 0.1667, 0.2614], ["H", 0.8333, 0.5, 0.2614], ["H", 0.0, 0.8333, 0.2614], ["H", 0.0, 0.3333, 0.2614], ["Ba", 0.8423, 0.503, 0.9185], ["Be", 0.3113, 0.9933, 0.8032], ["O", 0.4995, 0.5086, 0.6454], ["Be", 0.9544, 0.9515, 0.7918], ["O", 0.2047, 0.9745, 0.8315], ["O", 0.2034, 0.2005, 0.859], ["Be", 0.0626, 0.6866, 0.8633], ["Be", 0.3884, 0.3755, 0.7246], ["Be", 0.8348, 0.7226, 0.7664], ["Be", 0.4436, 0.4288, 0.9034], ["O", 0.4666, 0.0283, 0.8254], ["Be", 0.7716, 0.851, 0.7189], ["O", 0.9931, 0.832, 0.7858], ["Be", 0.033, 0.0068, 0.9276], ["O", 0.7201, 0.0208, 0.8325], ["O", 0.0414, 0.383, 0.9167], ["O", 0.7756, 0.364, 0.7279], ["Ba", 0.7717, 0.0369, 0.8956], ["Be", 0.1327, 0.5168, 0.8974], ["Ba", 0.5613, 0.6797, 0.8411], ["Be", 0.6438, 0.6605, 0.657], ["O", 0.3545, 0.2021, 0.9644], ["O", 0.4933, 0.3157, 0.919], ["O", 0.3319, 0.6958, 0.6438], ["Be", 0.1331, 0.0734, 0.8374], ["Be", 0.656, 0.8301, 0.7711], ["O", 0.9955, 0.0438, 0.821], ["O", 0.3172, 0.4067, 0.8166], ["O", 0.6692, 0.6922, 0.7755], ["Be", 0.6376, 0.1497, 0.9498], ["O", 0.5009, 0.9902, 0.6437], ["Be", 0.8386, 0.0181, 0.8159], ["Be", 0.6776, 0.8752, 0.6791], ["Ba", 0.0218, 0.2864, 0.6837], ["Be", 0.0229, 0.38, 0.9506], ["Be", 0.0924, 0.8139, 0.8124], ["O", 0.3296, 0.8825, 0.9157], ["O", 0.5202, 0.8577, 0.7906], ["O", 0.2068, 0.3519, 0.6449], ["Be", 0.3496, 0.3556, 0.6587], ["O", 0.1991, 0.057, 0.9156], ["O", 0.7949, 0.679, 0.6449], ["O", 0.5528, 0.4965, 0.7258], ["Be", 0.587, 0.6334, 0.9485], ["Be", 0.3552, 0.7944, 0.774], ["O", 0.2347, 0.8392, 0.7895], ["Ba", 0.8665, 0.5932, 0.6932], ["Be", 0.55, 0.2333, 0.8965], ["Be", 0.3554, 0.0246, 0.8492], ["O", 0.3009, 0.3912, 0.7527], ["O", 0.679, 0.7963, 0.9616], ["Be", 0.7003, 0.2189, 0.6591], ["O", 0.834, 0.6737, 0.9632], ["Ba", 0.7308, 0.1262, 0.7561], ["Be", 0.3763, 0.6053, 0.9296], ["Be", 0.3652, 0.3898, 0.7852], ["Be", 0.4798, 0.8309, 0.6547], ["O", 0.6667, 0.347, 0.8755], ["Be", 0.0983, 0.5711, 0.7628], ["O", 0.3744, 0.8621, 0.7376], ["O", 0.4869, 0.1812, 0.7369], ["O", 0.3966, 0.0762, 0.8798], ["O", 0.6051, 0.1349, 0.9149], ["O", 0.8212, 0.7327, 0.8623], ["O", 0.3449, 0.0237, 0.69], ["Be", 0.5241, 0.1712, 0.8075], ["Be", 0.618, 0.5397, 0.7589], ["Be", 0.8421, 0.6423, 0.8386], ["O", 0.9841, 0.9763, 0.9627], ["O", 0.3842, 0.1471, 0.7916], ["O", 0.3301, 0.2943, 0.6935], ["O", 0.0008, 0.0295, 0.6444], ["O", 0.528, 0.8819, 0.6877], ["Be", 0.3198, 0.2073, 0.9298], ["O", 0.2573, 0.6133, 0.7711], ["Be", 0.0416, 0.9029, 0.7226], ["O", 0.1709, 0.8277, 0.6439], ["O", 0.6451, 0.308, 0.9645], ["Be", 0.1787, 0.6827, 0.6576], ["Be", 0.2284, 0.941, 0.9006], ["O", 0.177, 0.7312, 0.6905], ["Be", 0.4756, 0.0007, 0.8968], ["O", 0.4923, 0.0048, 0.9646], ["O", 0.6965, 0.5117, 0.8279], ["O", 0.7955, 0.1676, 0.962], ["Be", 0.1749, 0.1765, 0.8935], ["Be", 0.6133, 0.425, 0.8568], ["Be", 0.6743, 0.4434, 0.796], ["O", 0.9646, 0.4303, 0.7718], ["O", 0.6785, 0.3363, 0.645], ["O", 0.1934, 0.8461, 0.9647], ["O", 0.6319, 0.167, 0.69], ["O", 0.7818, 0.5493, 0.7679], ["O", 0.0624, 0.5499, 0.8719], ["O", 0.0533, 0.9039, 0.6886], ["Be", 0.2171, 0.7552, 0.7232], ["Be", 0.3369, 0.9029, 0.9494], ["O", 0.1237, 0.3199, 0.9625], ["Be", 0.4964, 0.0194, 0.6801], ["O", 0.4979, 0.8788, 0.8797], ["O", 0.027, 0.1356, 0.9106], ["Be", 0.3485, 0.0214, 0.7281], ["O", 0.9892, 0.4878, 0.9646], ["Be", 0.3382, 0.1621, 0.679], ["O", 0.8958, 0.854, 0.9159], ["Be", 0.3194, 0.5457, 0.7489], ["Be", 0.8512, 0.8205, 0.9498], ["O", 0.0349, 0.5305, 0.6467], ["O", 0.4699, 0.4301, 0.8664], ["O", 0.8201, 0.9659, 0.783], ["O", 0.6321, 0.8183, 0.6437], ["O", 0.2928, 0.6164, 0.9029], ["O", 0.082, 0.6839, 0.7444], ["Be", 0.9331, 0.8067, 0.8867], ["O", 0.0849, 0.8113, 0.8847], ["Be", 0.3323, 0.3426, 0.8465], ["O", 0.344, 0.1998, 0.6453], ["O", 0.8152, 0.1829, 0.6456], ["O", 0.6445, 0.8625, 0.7368], ["Be", 0.6237, 0.2551, 0.7163], ["O", 0.6533, 0.7152, 0.6904], ["O", 0.2752, 0.3227, 0.9135], ["O", 0.8814, 0.8107, 0.7343], ["Be", 0.1857, 0.8815, 0.6779], ["Ba", 0.0732, 0.4233, 0.8222], ["Be", 0.1251, 0.8308, 0.7633], ["Be", 0.956, 0.9538, 0.6736], ["O", 0.5181, 0.4058, 0.7794], ["O", 0.5312, 0.4889, 0.9666], ["Be", 0.1207, 0.2902, 0.9251], ["Be", 0.3664, 0.7774, 0.8974], ["Be", 0.5164, 0.336, 0.9538], ["Be", 0.8402, 0.448, 0.7574], ["Be", 0.5688, 0.9623, 0.8184], ["O", 0.4001, 0.6318, 0.721], ["O", 0.1847, 0.959, 0.7399], ["O", 0.5095, 0.5913, 0.9187], ["O", 0.0015, 0.6774, 0.8313], ["Be", 0.5341, 0.619, 0.7127], ["O", 0.6563, 0.2814, 0.7912], ["Be", 0.4839, 0.8115, 0.721], ["O", 0.3532, 0.6531, 0.961], ["O", 0.8396, 0.972, 0.6923], ["Be", 0.4938, 0.2506, 0.7683]]}, "structure_after_r2scan": {"lattice_angstrom": [[9.228, 5.328, 0.0], [-9.228, 5.328, 0.0], [0.0, 0.0, 45.032]], "sites_fractional": [["Si", 0.0054, 0.5072, 0.6104], ["Si", 0.1668, 0.8367, 0.6081], ["Si", 0.0018, 0.008, 0.6091], ["Si", 0.1746, 0.3389, 0.609], ["Si", 0.3323, 0.6715, 0.6071], ["Si", 0.336, 0.1726, 0.6088], ["Si", 0.5005, 0.5037, 0.608], ["Si", 0.6637, 0.8359, 0.6069], ["Si", 0.4999, 0.0032, 0.6075], ["Si", 0.6698, 0.339, 0.6091], ["Si", 0.8294, 0.6728, 0.6092], ["Si", 0.8308, 0.1712, 0.6091], ["C", 0.1666, 0.6704, 0.5937], ["C", 0.3336, 0.0048, 0.5951], ["C", 0.1692, 0.1709, 0.5945], ["C", 0.3355, 0.5058, 0.5943], ["C", 0.4994, 0.837, 0.5934], ["C", 0.5024, 0.338, 0.5948], ["C", 0.6647, 0.67, 0.5938], ["C", 0.8322, 0.004, 0.5954], ["C", 0.666, 0.1706, 0.5942], ["C", 0.8367, 0.5069, 0.5961], ["C", 0.9994, 0.8381, 0.5957], ["C", 0.0029, 0.337, 0.5966], ["Si", 0.1661, 0.6667, 0.5524], ["Si", 0.3333, 0.0011, 0.5528], ["Si", 0.1671, 0.1672, 0.5528], ["Si", 0.3336, 0.5009, 0.5525], ["Si", 0.4997, 0.8337, 0.552], ["Si", 0.5005, 0.334, 0.5528], ["Si", 0.666, 0.6667, 0.5523], ["Si", 0.833, 0.0007, 0.5529], ["Si", 0.6664, 0.1672, 0.5526], ["Si", 0.8344, 0.5014, 0.5535], ["Si", 0.9997, 0.8339, 0.5532], ["Si", 0.0007, 0.334, 0.5535], ["C", 0.1667, 0.5, 0.5388], ["C", 0.3333, 0.8333, 0.5388], ["C", 0.1667, 1.0, 0.5388], ["C", 0.3333, 0.3333, 0.5388], ["C", 0.5, 0.6667, 0.5388], ["C", 0.5, 0.1667, 0.5388], ["C", 0.6667, 0.5, 0.5388], ["C", 0.8333, 0.8333, 0.5388], ["C", 0.6667, 1.0, 0.5388], ["C", 0.8333, 0.3333, 0.5388], ["C", 0.0, 0.6667, 0.5388], ["C", 0.0, 0.1667, 0.5388], ["Si", 0.1667, 0.5, 0.4967], ["Si", 0.3333, 0.8333, 0.4967], ["Si", 0.1667, 1.0, 0.4967], ["Si", 0.3333, 0.3333, 0.4967], ["Si", 0.5, 0.6667, 0.4967], ["Si", 0.5, 0.1667, 0.4967], ["Si", 0.6667, 0.5, 0.4967], ["Si", 0.8333, 0.8333, 0.4967], ["Si", 0.6667, 1.0, 0.4967], ["Si", 0.8333, 0.3333, 0.4967], ["Si", 0.0, 0.6667, 0.4967], ["Si", 0.0, 0.1667, 0.4967], ["C", 0.1667, 0.6667, 0.4827], ["C", 0.3333, 0.0, 0.4827], ["C", 0.1667, 0.1667, 0.4827], ["C", 0.3333, 0.5, 0.4827], ["C", 0.5, 0.8333, 0.4827], ["C", 0.5, 0.3333, 0.4827], ["C", 0.6667, 0.6667, 0.4827], ["C", 0.8333, 0.0, 0.4827], ["C", 0.6667, 0.1667, 0.4827], ["C", 0.8333, 0.5, 0.4827], ["C", 0.0, 0.8333, 0.4827], ["C", 0.0, 0.3333, 0.4827], ["Si", 0.1667, 0.6667, 0.4408], ["Si", 0.3333, 0.0, 0.4408], ["Si", 0.1667, 0.1667, 0.4408], ["Si", 0.3333, 0.5, 0.4408], ["Si", 0.5, 0.8333, 0.4408], ["Si", 0.5, 0.3333, 0.4408], ["Si", 0.6667, 0.6667, 0.4408], ["Si", 0.8333, 0.0, 0.4408], ["Si", 0.6667, 0.1667, 0.4408], ["Si", 0.8333, 0.5, 0.4408], ["Si", 0.0, 0.8333, 0.4408], ["Si", 0.0, 0.3333, 0.4408], ["C", 1.0, 0.5, 0.427], ["C", 0.1667, 0.8333, 0.427], ["C", 0.0, 0.0, 0.427], ["C", 0.1667, 0.3333, 0.427], ["C", 0.3333, 0.6667, 0.427], ["C", 0.3333, 0.1667, 0.427], ["C", 0.5, 0.5, 0.427], ["C", 0.6667, 0.8333, 0.427], ["C", 0.5, 1.0, 0.427], ["C", 0.6667, 0.3333, 0.427], ["C", 0.8333, 0.6667, 0.427], ["C", 0.8333, 0.1667, 0.427], ["Si", 1.0, 0.5, 0.3849], ["Si", 0.1667, 0.8333, 0.3849], ["Si", 0.0, 0.0, 0.3849], ["Si", 0.1667, 0.3333, 0.3849], ["Si", 0.3333, 0.6667, 0.3849], ["Si", 0.3333, 0.1667, 0.3849], ["Si", 0.5, 0.5, 0.3849], ["Si", 0.6667, 0.8333, 0.3849], ["Si", 0.5, 1.0, 0.3849], ["Si", 0.6667, 0.3333, 0.3849], ["Si", 0.8333, 0.6667, 0.3849], ["Si", 0.8333, 0.1667, 0.3849], ["C", 0.1667, 0.6667, 0.3709], ["C", 0.3333, 0.0, 0.3709], ["C", 0.1667, 0.1667, 0.3709], ["C", 0.3333, 0.5, 0.3709], ["C", 0.5, 0.8333, 0.3709], ["C", 0.5, 0.3333, 0.3709], ["C", 0.6667, 0.6667, 0.3709], ["C", 0.8333, 0.0, 0.3709], ["C", 0.6667, 0.1667, 0.3709], ["C", 0.8333, 0.5, 0.3709], ["C", 0.0, 0.8333, 0.3709], ["C", 0.0, 0.3333, 0.3709], ["H", 0.1667, 0.6667, 0.3471], ["H", 0.3333, 0.0, 0.3471], ["H", 0.1667, 0.1667, 0.3471], ["H", 0.3333, 0.5, 0.3471], ["H", 0.5, 0.8333, 0.3471], ["H", 0.5, 0.3333, 0.3471], ["H", 0.6667, 0.6667, 0.3471], ["H", 0.8333, 0.0, 0.3471], ["H", 0.6667, 0.1667, 0.3471], ["H", 0.8333, 0.5, 0.3471], ["H", 0.0, 0.8333, 0.3471], ["H", 0.0, 0.3333, 0.3471], ["Si", 0.9984, 0.4965, 0.0003], ["Si", 0.1696, 0.8308, 0.0002], ["Si", 0.9993, 0.9938, 0.9992], ["Si", 0.1573, 0.3249, 0.9987], ["Si", 0.3361, 0.6585, 0.9974], ["Si", 0.3336, 0.1668, 0.0007], ["Si", 0.5036, 0.4936, 0.0026], ["Si", 0.6678, 0.8247, 0.9985], ["Si", 0.4979, 0.9961, 0.0017], ["Si", 0.665, 0.3265, 0.0016], ["Si", 0.834, 0.6629, 0.0001], ["Si", 0.8287, 0.1646, 0.9989], ["C", 0.1692, 0.6622, 0.0129], ["C", 0.3333, 0.9996, 0.0147], ["C", 0.1639, 0.1622, 0.0129], ["C", 0.331, 0.4913, 0.0125], ["C", 0.5006, 0.8278, 0.0124], ["C", 0.5004, 0.3282, 0.0158], ["C", 0.6676, 0.6635, 0.015], ["C", 0.8319, 0.9968, 0.0118], ["C", 0.665, 0.1614, 0.0148], ["C", 0.8315, 0.4961, 0.0138], ["C", 0.0011, 0.8296, 0.0139], ["C", 0.996, 0.3285, 0.0143], ["Si", 0.1675, 0.6656, 0.0552], ["Si", 0.3332, 0.0003, 0.0561], ["Si", 0.1658, 0.1657, 0.0554], ["Si", 0.332, 0.4983, 0.0553], ["Si", 0.5001, 0.8318, 0.0552], ["Si", 0.5001, 0.3323, 0.0568], ["Si", 0.6671, 0.6667, 0.0563], ["Si", 0.8327, 0.9995, 0.055], ["Si", 0.6667, 0.1659, 0.0563], ["Si", 0.8329, 0.4996, 0.0559], ["Si", 0.0003, 0.8327, 0.0557], ["Si", 0.9991, 0.3322, 0.0558], ["C", 0.1667, 0.5, 0.0698], ["C", 0.3333, 0.8333, 0.0698], ["C", 0.1667, 1.0, 0.0698], ["C", 0.3333, 0.3333, 0.0698], ["C", 0.5, 0.6667, 0.0698], ["C", 0.5, 0.1667, 0.0698], ["C", 0.6667, 0.5, 0.0698], ["C", 0.8333, 0.8333, 0.0698], ["C", 0.6667, 1.0, 0.0698], ["C", 0.8333, 0.3333, 0.0698], ["C", 0.0, 0.6667, 0.0698], ["C", 0.0, 0.1667, 0.0698], ["Si", 0.1667, 0.5, 0.1118], ["Si", 0.3333, 0.8333, 0.1118], ["Si", 0.1667, 1.0, 0.1118], ["Si", 0.3333, 0.3333, 0.1118], ["Si", 0.5, 0.6667, 0.1118], ["Si", 0.5, 0.1667, 0.1118], ["Si", 0.6667, 0.5, 0.1118], ["Si", 0.8333, 0.8333, 0.1118], ["Si", 0.6667, 1.0, 0.1118], ["Si", 0.8333, 0.3333, 0.1118], ["Si", 0.0, 0.6667, 0.1118], ["Si", 0.0, 0.1667, 0.1118], ["C", 0.1667, 0.6667, 0.1258], ["C", 0.3333, 0.0, 0.1258], ["C", 0.1667, 0.1667, 0.1258], ["C", 0.3333, 0.5, 0.1258], ["C", 0.5, 0.8333, 0.1258], ["C", 0.5, 0.3333, 0.1258], ["C", 0.6667, 0.6667, 0.1258], ["C", 0.8333, 0.0, 0.1258], ["C", 0.6667, 0.1667, 0.1258], ["C", 0.8333, 0.5, 0.1258], ["C", 0.0, 0.8333, 0.1258], ["C", 0.0, 0.3333, 0.1258], ["Si", 0.1667, 0.6667, 0.1678], ["Si", 0.3333, 0.0, 0.1678], ["Si", 0.1667, 0.1667, 0.1678], ["Si", 0.3333, 0.5, 0.1678], ["Si", 0.5, 0.8333, 0.1678], ["Si", 0.5, 0.3333, 0.1678], ["Si", 0.6667, 0.6667, 0.1678], ["Si", 0.8333, 0.0, 0.1678], ["Si", 0.6667, 0.1667, 0.1678], ["Si", 0.8333, 0.5, 0.1678], ["Si", 0.0, 0.8333, 0.1678], ["Si", 0.0, 0.3333, 0.1678], ["C", 1.0, 0.5, 0.1816], ["C", 0.1667, 0.8333, 0.1816], ["C", 0.0, 0.0, 0.1816], ["C", 0.1667, 0.3333, 0.1816], ["C", 0.3333, 0.6667, 0.1816], ["C", 0.3333, 0.1667, 0.1816], ["C", 0.5, 0.5, 0.1816], ["C", 0.6667, 0.8333, 0.1816], ["C", 0.5, 1.0, 0.1816], ["C", 0.6667, 0.3333, 0.1816], ["C", 0.8333, 0.6667, 0.1816], ["C", 0.8333, 0.1667, 0.1816], ["Si", 1.0, 0.5, 0.2237], ["Si", 0.1667, 0.8333, 0.2237], ["Si", 0.0, 0.0, 0.2237], ["Si", 0.1667, 0.3333, 0.2237], ["Si", 0.3333, 0.6667, 0.2237], ["Si", 0.3333, 0.1667, 0.2237], ["Si", 0.5, 0.5, 0.2237], ["Si", 0.6667, 0.8333, 0.2237], ["Si", 0.5, 1.0, 0.2237], ["Si", 0.6667, 0.3333, 0.2237], ["Si", 0.8333, 0.6667, 0.2237], ["Si", 0.8333, 0.1667, 0.2237], ["C", 0.1667, 0.6667, 0.2377], ["C", 0.3333, 0.0, 0.2377], ["C", 0.1667, 0.1667, 0.2377], ["C", 0.3333, 0.5, 0.2377], ["C", 0.5, 0.8333, 0.2377], ["C", 0.5, 0.3333, 0.2377], ["C", 0.6667, 0.6667, 0.2377], ["C", 0.8333, 0.0, 0.2377], ["C", 0.6667, 0.1667, 0.2377], ["C", 0.8333, 0.5, 0.2377], ["C", 0.0, 0.8333, 0.2377], ["C", 0.0, 0.3333, 0.2377], ["H", 0.1667, 0.6667, 0.2614], ["H", 0.3333, 0.0, 0.2614], ["H", 0.1667, 0.1667, 0.2614], ["H", 0.3333, 0.5, 0.2614], ["H", 0.5, 0.8333, 0.2614], ["H", 0.5, 0.3333, 0.2614], ["H", 0.6667, 0.6667, 0.2614], ["H", 0.8333, 0.0, 0.2614], ["H", 0.6667, 0.1667, 0.2614], ["H", 0.8333, 0.5, 0.2614], ["H", 0.0, 0.8333, 0.2614], ["H", 0.0, 0.3333, 0.2614], ["Ba", 0.8388, 0.5002, 0.9201], ["Be", 0.3145, 0.9818, 0.8037], ["O", 0.5017, 0.505, 0.6454], ["Be", 0.9545, 0.9363, 0.7937], ["O", 0.2082, 0.9619, 0.8318], ["O", 0.2058, 0.1893, 0.8597], ["Be", 0.0626, 0.6845, 0.8648], ["Be", 0.393, 0.3668, 0.7247], ["Be", 0.8372, 0.7132, 0.7662], ["Be", 0.4423, 0.4249, 0.9035], ["O", 0.469, 0.0159, 0.826], ["Be", 0.7761, 0.8452, 0.7191], ["O", 0.9957, 0.8207, 0.7861], ["Be", 0.0349, 0.0032, 0.9282], ["O", 0.7155, 0.9932, 0.8349], ["O", 0.0245, 0.3654, 0.9177], ["O", 0.7814, 0.3588, 0.7276], ["Ba", 0.7622, 0.0092, 0.8986], ["Be", 0.1196, 0.5042, 0.9002], ["Ba", 0.5699, 0.6693, 0.8386], ["Be", 0.6446, 0.6571, 0.6567], ["O", 0.3554, 0.2016, 0.9647], ["O", 0.4927, 0.3118, 0.9192], ["O", 0.333, 0.6919, 0.6439], ["Be", 0.1344, 0.0575, 0.8393], ["Be", 0.6601, 0.8238, 0.7713], ["O", 0.9908, 0.0171, 0.8242], ["O", 0.3172, 0.396, 0.8167], ["O", 0.672, 0.684, 0.7754], ["Be", 0.6366, 0.1511, 0.9499], ["O", 0.5025, 0.9857, 0.6439], ["Be", 0.8392, 0.0022, 0.818], ["Be", 0.6785, 0.8683, 0.6793], ["Ba", 0.0197, 0.2589, 0.6824], ["Be", 0.9826, 0.3408, 0.952], ["Be", 0.0949, 0.8035, 0.8127], ["O", 0.33, 0.8782, 0.9167], ["O", 0.5236, 0.8482, 0.7908], ["O", 0.2095, 0.3484, 0.6449], ["Be", 0.3525, 0.3517, 0.6585], ["O", 0.2015, 0.0554, 0.9165], ["O", 0.7981, 0.68, 0.6449], ["O", 0.5577, 0.4879, 0.726], ["Be", 0.5833, 0.6321, 0.9487], ["Be", 0.3599, 0.7857, 0.7739], ["O", 0.2374, 0.828, 0.7898], ["Ba", 0.8697, 0.5839, 0.6908], ["Be", 0.5499, 0.2269, 0.8969], ["Be", 0.3578, 0.0112, 0.8498], ["O", 0.3051, 0.3823, 0.7527], ["O", 0.6802, 0.7957, 0.9615], ["Be", 0.7014, 0.2152, 0.6588], ["O", 0.8359, 0.6717, 0.9637], ["Ba", 0.7458, 0.1262, 0.7568], ["Be", 0.3704, 0.597, 0.9305], ["Be", 0.3667, 0.3784, 0.7854], ["Be", 0.4815, 0.8262, 0.6546], ["O", 0.6644, 0.3365, 0.8754], ["Be", 0.1034, 0.562, 0.7628], ["O", 0.3774, 0.8532, 0.7378], ["O", 0.4921, 0.1721, 0.7374], ["O", 0.3955, 0.0679, 0.8803], ["O", 0.6049, 0.1283, 0.9152], ["O", 0.8199, 0.702, 0.8655], ["O", 0.3478, 0.0184, 0.6901], ["Be", 0.5255, 0.1593, 0.8083], ["Be", 0.6205, 0.53, 0.7591], ["Be", 0.844, 0.6227, 0.8398], ["O", 0.9843, 0.9731, 0.963], ["O", 0.3864, 0.1349, 0.792], ["O", 0.3349, 0.2889, 0.6935], ["O", 0.0034, 0.0268, 0.6447], ["O", 0.5301, 0.8761, 0.688], ["Be", 0.3198, 0.2057, 0.9305], ["O", 0.2618, 0.6046, 0.7715], ["Be", 0.0443, 0.8939, 0.7226], ["O", 0.1719, 0.8235, 0.644], ["O", 0.6445, 0.3048, 0.9645], ["Be", 0.18, 0.6777, 0.6572], ["Be", 0.2335, 0.9422, 0.9009], ["O", 0.1814, 0.7263, 0.6906], ["Be", 0.4744, 0.992, 0.8974], ["O", 0.497, 0.0043, 0.9648], ["O", 0.6985, 0.4992, 0.8277], ["O", 0.8137, 0.1841, 0.962], ["Be", 0.1741, 0.1726, 0.8942], ["Be", 0.6135, 0.4171, 0.8572], ["Be", 0.6774, 0.431, 0.7959], ["O", 0.9681, 0.4231, 0.772], ["O", 0.6791, 0.3332, 0.6451], ["O", 0.1946, 0.8432, 0.9649], ["O", 0.634, 0.1619, 0.6898], ["O", 0.7848, 0.5401, 0.7681], ["O", 0.0542, 0.5463, 0.8749], ["O", 0.0557, 0.8966, 0.6886], ["Be", 0.2205, 0.748, 0.7231], ["Be", 0.3393, 0.9009, 0.9503], ["O", 0.1156, 0.309, 0.9629], ["Be", 0.4988, 0.0141, 0.68], ["O", 0.4889, 0.8654, 0.8802], ["O", 0.0253, 0.1286, 0.9108], ["Be", 0.352, 0.0146, 0.7282], ["O", 0.9855, 0.479, 0.9645], ["Be", 0.3425, 0.1574, 0.6786], ["O", 0.8973, 0.8482, 0.9164], ["Be", 0.3246, 0.5373, 0.7493], ["Be", 0.853, 0.8169, 0.9505], ["O", 0.034, 0.5283, 0.6467], ["O", 0.4703, 0.4238, 0.8666], ["O", 0.8248, 0.9577, 0.7846], ["O", 0.6325, 0.8132, 0.6439], ["O", 0.2809, 0.6052, 0.9048], ["O", 0.085, 0.6734, 0.7445], ["Be", 0.9358, 0.7978, 0.8879], ["O", 0.0914, 0.8153, 0.8846], ["Be", 0.3318, 0.3334, 0.8468], ["O", 0.346, 0.1957, 0.6452], ["O", 0.8152, 0.178, 0.6455], ["O", 0.6527, 0.8615, 0.7372], ["Be", 0.6287, 0.2485, 0.7166], ["O", 0.6559, 0.7085, 0.6906], ["O", 0.2727, 0.32, 0.9139], ["O", 0.8846, 0.8033, 0.7345], ["Be", 0.1894, 0.8763, 0.6778], ["Ba", 0.0771, 0.435, 0.824], ["Be", 0.1281, 0.8208, 0.7635], ["Be", 0.9559, 0.9415, 0.673], ["O", 0.5208, 0.3951, 0.7796], ["O", 0.5326, 0.4877, 0.9666], ["Be", 0.115, 0.2845, 0.9264], ["Be", 0.3578, 0.7665, 0.8985], ["Be", 0.5163, 0.3343, 0.9542], ["Be", 0.8494, 0.4468, 0.7563], ["Be", 0.5695, 0.9479, 0.8194], ["O", 0.4103, 0.6283, 0.7222], ["O", 0.1874, 0.9484, 0.74], ["O", 0.5066, 0.5879, 0.9187], ["O", 0.0059, 0.6673, 0.8318], ["Be", 0.5394, 0.6102, 0.7128], ["O", 0.6569, 0.2684, 0.7916], ["Be", 0.4897, 0.8065, 0.7215], ["O", 0.3599, 0.6531, 0.9616], ["O", 0.8422, 0.9637, 0.6921], ["Be", 0.4981, 0.2393, 0.7689]]}, "definitions": "The barrier for holes is the channel's valence edge less the insulator's, and that for electrons is the insulator's conduction edge less the channel's. By our own rule, the glass's valence edge passes over one filled level for every 20 anions, which in oxides usually puts it 0.2 to 0.7 eV under the highest, and with nitrogen can put it further. Its conduction edge passes over up to as many empty levels that are spread over fewer than ten atoms.", "run_times": ["r²SCAN and HSE06 on the channel's crystal (8 atoms): 8 s on 16 vCPUs (Intel Xeon).", "melt, quench and vibrations of the glass with PET-MAD, 6 runs (142 atoms): 3,108 to 4,304 s each on 4 vCPUs (AMD EPYC).", "r²SCAN relaxation of the glass in the DFT code, 6 runs (142 atoms): 207 to 652 s each on 16 vCPUs (Intel Xeon).", "levels of the glass in the DFT code, once with HSE06 and twice with dielectric-dependent PBE0, 6 runs (142 atoms): 235 to 383 s each on 16 vCPUs (Intel Xeon).", "melt and quench of the insulator on the channel with PET-MAD, 10 runs (312 atoms): 708 to 2,829 s each on 16 vCPUs (AMD EPYC, Intel Xeon).", "r²SCAN relaxation of the stack in the DFT code, 10 runs (408 atoms): 236 to 445 s each on 16 vCPUs (Intel Xeon)."]}